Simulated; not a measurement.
{"property": "capture of carriers at a defect's level", "host": "wurtzite AlN", "formula": "AlN", "space_group": "P6_3mc", "defect": "Ge on a site of Al next to Si on a site of Al", "symbol": "Ge_Al–Si_Al", "level": "(+2/+1)", "series": ["Capture at the levels of Ge_Al–Si_Al in wurtzite AlN", "Capture at the (+2/+1) level of Ge_Al in wurtzite AlN, alone and with a neighbouring defect", "Capture at the (+2/+1) level of Si_Al in wurtzite AlN, alone and with a neighbouring defect"], "method": "Every value is calculated by DFT, and not measured, in our plane-wave PAW DFT code. Each is under its method's name: the screened hybrid HSE06; DD-r²SCAN, which is r²SCAN with a share of 1/ε∞ = 0.236 of unscreened exact exchange; the middle-range hybrid HISS; or plain r²SCAN, whose gap is too narrow. The cell has 160 sites, on r²SCAN's lattice, with one mean-value k-point and smooth cutoffs centred on 480 eV (HSE06 and HISS) and 510 eV (DD-r²SCAN and r²SCAN). Each charge's start came from a search of many sites, shapes and spins in r²SCAN and HSE06, on an earlier build. HSE06 relaxed those starts. To find two states that a downhill path joins, one charge's structure is then given the other charge and relaxed. Each method relaxed both states at those spins, and followed each along the line through the minima, with closed shells kept unpolarised. Lower electronic states were searched for at both minima's structures, and not at the other points. The points take a looser SCF tolerance than the default, which moved a test's energy by under 0.2 meV. Where the carrier leaves its orbital on the defect, the difference of the two curves is extended as a straight line. Levels have Kumagai and Oba's correction (Phys. Rev. B 89, 195205), and count from that method's own band edges. The ions beyond the cell are added, as a second vibration that a point charge displaces, to the relaxation energies, Huang–Rhys factors, light, barriers and cross-sections. Cross-sections follow Alkauskas, Yan and Van de Walle (Phys. Rev. B 90, 075202), on each method's anharmonic curves. All take HSE06's electron–phonon coupling with the bands within 26 meV of the edge, uncorrected for the cell's charge, and a point charge's Sommerfeld factor at HSE06's harmonic mean mass. That analysis is by our own code. There is no spin–orbit coupling, dispersion term, vibrational entropy or narrowing of the gap by vibrations.", "lab_check": {"result": "This kind missed most of the marks that were set before it was compared with measurements. Only its levels passed. The figures are HSE06's, mostly for Si, Ge and GaN, and no gate oxide or silicon nitride was checked.", "levels": "Passed in HSE06 and DD-r²SCAN, and missed in the other two. 55 of 57 were found, and missed by 0.13 eV on average (10% of the gap), and by up to 0.67. DD-r²SCAN's missed by 0.13, HISS's by 0.18 and r²SCAN's by 0.28. Differences within a host missed by 0.14 eV, which is 90% of their mean size, though those over 0.2 eV had the right sign in 93% of pairs. The only three in oxides (Ga₂O₃ and ZnO) were all about 0.4 eV too shallow (34 to 71% of their depth). HSE06's gaps of GaN and AlN are 8% too narrow, and the other hybrids' 5 to 16% too wide. Oxides' gaps may be further off.", "relaxation_energies": "Missed. 20 were too large by 0.17 eV on average (53% of the measured mean), as an offset and not a factor, and the other hybrids' were larger still. In GaN about 0.07 eV of that comes from how the measured ones are defined. Changes within a host were good to 28%, and those over 0.1 eV had the right sign in 96% of pairs. Ten phonon energies were 37% too low, largely as they leave out the ions beyond the cell.", "light": "Missed. All 16 energies were too low, by 0.45 eV on average (17%; DD-r²SCAN's missed by 12% and HISS's by 11%) and by up to 1.3 in ZnO, though changes over 0.2 eV within a host all had the right sign. Ten widths in GaN were within 11% on average, but their order was unreliable.", "cross_sections": "Missed badly. 30 of 44 got a value. The 16 that release under three times their relaxation energy were off by a median factor of 10, and by up to 10⁵. The other 14 were off by a median factor of about 6,000, and by up to 10¹⁰ or more, nearly all too low, as were all 7 at attractive centres.", "barriers": "Missed. The cross-sections' own had a value for only 11, which missed by 0.02 eV on average, or as much as their size. Of the 16 classical barriers on the curves, 8 were under 0.1 eV, and the rest were 0.12 to 2.3 eV. So a high barrier or a small cross-section here doesn't show that the real capture is slow."}, "known_error": "A random sample, of 69 levels of 25 defects, was repeated in HSE06 in a cell about twice as large, at one k-point. In gaps over 2 eV the levels moved by 0.3% of the gap on average, the relaxation energies by 1.5% of their mean and the barriers by 5% of theirs. In narrower gaps those were 1.3%, 7% and 27%, the last mostly in a few cases. Cross-sections typically moved under twofold, but at worst by over 10⁵ (in Ge). By the later, fuller set of those repeats, about one in nine distances between the minima, and one in seven Huang–Rhys factors, moved by 10% or more. Searching 26 crossings in all coordinates changed their barriers by about 20% of their mean, and lowered 5 by over 0.1 eV. In a small cell, VASP's HSE06 repeated 172 sums of the two relaxation energies to 0.3% of their mean in the wider gaps, and to 0.5% in the narrower. In one more it ended in another electronic state, and was 55% higher. A barrier that rests on an extended curve is rough. Searching 61 defects again, with three times the random moves, found a lower state at 7 of their 183 stable charges (4%).", "definitions": "Q is the mass-weighted distance along the straight line from the higher charge's minimum (x = 0) to the lower's (x = 1). A charge's relaxation energy is its energy at the other's structure above its own minimum. Its phonon energy is from the cell's curvature along Q about that minimum, and its Huang–Rhys factor counts the phonons in its relaxation. A barrier on the curves is the least classical energy at which the two states meet, with the carrier at its band's edge. Tunnelling or a crossing off the line can make a real activation energy far lower, and a repulsive centre's field adds to it. Marcus's is (released − λ)²/4λ, for the mean relaxation energy λ, where the two are within twofold. A capture is inverted if it releases more than the final charge's relaxation energy. Light's energies are vertical ones, between the level and that band's edge. They're given where they lie in the gap and both charges keep the carrier on the defect, and don't show that it glows. A width is at half height, for a Gaussian. It takes one vibration along the line for all those in the cell, and so is narrower than they would give wherever soft and stiff ones both take part. A cross-section is for direct capture by many phonons alone, into one final structure, and is the coefficient over √(3kT/m), with the density-of-states mass. It leaves out capture through excited or hydrogen-like states, other vibrations, Auger capture and light, so a real one can be far larger. The carrier is taken to be in its band, though many oxides trap holes by themselves. A host's atom between the sites, with an empty site beside it, has sometimes just swung aside by about 1 Å, with its bonds whole. A small v is a vacancy.", "notes_with_values_in_HSE06_unless_they_name_another_method": ["Some of these results are doubtful; see the notes after them."], "band_gap_eV": {"HSE06": 5.59, "DD-r²SCAN": 6.65, "HISS": 6.62, "r²SCAN": 4.91}, "level_above_valence_band_eV": {"HSE06": 4.42, "DD-r²SCAN": 4.95, "HISS": 5.07, "r²SCAN": 3.74}, "distance_between_the_minima_u½Å": {"HSE06": 2.13, "DD-r²SCAN": 2.21, "HISS": 2.22, "r²SCAN": 2.1}, "longest_move_of_an_atom_Å": {"HSE06": 0.34, "DD-r²SCAN": 0.36, "HISS": 0.37, "r²SCAN": 0.34}, "part_of_each_relaxation_energy_from_ions_beyond_the_cell_eV": 0.2, "states": [{"charge": 2, "net_spin_μB": 0, "structure_in_HSE06": "One Ge lies on a 4-fold site of Al, with 4 N at 1.86 to 1.91 Å. One Si lies on a 4-fold site of Al, with 4 N at 1.76 to 1.82 Å. Those two atoms are 3.09 Å apart.", "relaxation_energy_eV": {"HSE06": 1.64, "DD-r²SCAN": 1.8, "HISS": 1.89, "r²SCAN": 1.59}, "phonon_energy_meV": {"HSE06": 59, "DD-r²SCAN": 61, "HISS": 63, "r²SCAN": 59}, "Huang_Rhys_factor": {"HSE06": 26.0, "DD-r²SCAN": 28.0, "HISS": 29.0, "r²SCAN": 26.0}}, {"charge": 1, "net_spin_μB": 1, "structure_in_HSE06": "One Si lies on a 4-fold site of Al, with 4 N at 1.72 to 1.80 Å. Those two atoms are 3.22 Å apart.", "relaxation_is_a_rough_one_from_an_extended_curve_in": "HSE06, DD-r²SCAN, HISS and r²SCAN", "relaxation_energy_eV": {"HSE06": 1.16, "DD-r²SCAN": 1.39, "HISS": 1.43, "r²SCAN": 1.16}, "phonon_energy_meV": {"HSE06": 45, "DD-r²SCAN": 47, "HISS": 48, "r²SCAN": 46}, "Huang_Rhys_factor": {"HSE06": 23.0, "DD-r²SCAN": 27.0, "HISS": 27.0, "r²SCAN": 23.0}}], "electron_capture": {"reaction": "Ge_Al–Si_Al(+2) + e⁻ → Ge_Al–Si_Al(+1)", "centre": "attractive", "energy_released_eV": {"HSE06": 1.17, "DD-r²SCAN": 1.7, "HISS": 1.55, "r²SCAN": 1.17}, "barrier_rests_on_an_extended_curve_in": "HSE06, DD-r²SCAN, HISS and r²SCAN", "barrier_on_the_curves_eV": {"HSE06": 0.0, "DD-r²SCAN": 0.03, "HISS": 0.0, "r²SCAN": 0.0}, "Marcus's_barrier_eV": {"HSE06": 0.01, "DD-r²SCAN": 0.0, "HISS": 0.0, "r²SCAN": 0.01}, "absorbed_light_that_frees_the_carrier_eV": {"HSE06": 2.81, "DD-r²SCAN": 3.5, "HISS": 3.44, "r²SCAN": 2.76}, "doubts_on_the_cross_section": "A value over 1.4e-13 cm² passes what s-wave scattering allows at 300 K, so it only shows that the capture is very fast.", "direct_multiphonon_cross_section_at_300_K_cm²": {"HSE06": 5e-12, "DD-r²SCAN": 2.9e-12, "HISS": 4.5e-12, "r²SCAN": 4.9e-12}, "its_range_among_the_hybrids_in_decades": 0.2, "in_HSE06": {"coupling_eV_per_u½Å": 0.21, "coupling_taken_at": "Ge_Al–Si_Al(+1)", "Sommerfeld_factor_at_300_K": 22.0, "coefficient_at_300_K_cm³_per_s": 0.00011, "cross_section_cm²": {"150 K": 1.1e-11, "450 K": 3.1e-12}, "its_activation_energy_near_300_K_eV": -0.03}}, "hole_capture": {"reaction": "Ge_Al–Si_Al(+1) + h⁺ → Ge_Al–Si_Al(+2)", "centre": "repulsive", "energy_released_eV": {"HSE06": 4.42, "DD-r²SCAN": 4.95, "HISS": 5.07, "r²SCAN": 3.74}, "Marcus's_barrier_eV": {"HSE06": 1.63, "DD-r²SCAN": 1.76, "HISS": 1.75, "r²SCAN": 1.01}, "emitted_light_eV": {"HSE06": 2.78, "DD-r²SCAN": 3.15, "HISS": 3.18, "r²SCAN": 2.15}, "its_width_at_0_K_eV": {"HSE06": 0.7, "DD-r²SCAN": 0.72, "HISS": 0.74, "r²SCAN": 0.69}, "direct_multiphonon_cross_section_at_300_K_cm²": {"HSE06": "under 1e-24", "DD-r²SCAN": "under 1e-24", "HISS": "under 1e-24", "r²SCAN": "under 1e-24"}, "in_HSE06": {"coupling_eV_per_u½Å": 0.016, "coupling_taken_at": "Ge_Al–Si_Al(+1)", "Sommerfeld_factor_at_300_K": 0.0011}}, "agreement_between_methods": {"the_level_lies": {"in the gap's upper half": "HSE06, DD-r²SCAN, HISS and r²SCAN"}, "the_lower_barrier_on_the_curves_is": {"the electron's": "HSE06, DD-r²SCAN, HISS and r²SCAN"}, "the_electron's_capture_is": {"inverted": "HSE06, DD-r²SCAN, HISS and r²SCAN"}, "the_hole's_capture_is": {"inverted": "HSE06, DD-r²SCAN, HISS and r²SCAN"}, "range_of_λ_among_the_hybrids_as_percent_of_its_mean": 16}, "atoms_in_HSE06": {"orbital_that_takes_the_carrier": "By Löwdin's projections at x = 0.5 and one k-point, which can make like atoms differ, it has 32% on Ge1 (mostly s), 16% on N4 (mostly p) and 11% on N7 (mostly p), and 5% on the half of the atoms that is furthest from the defect.", "bonds_and_near_distances_that_change_most_Å_from_+2_to_+1": ["N4–Ge1 1.911 → 2.242", "N4–Si1 1.819 → 1.715", "N7–Ge1 1.867 → 1.961", "Al1–N4 1.975 → 1.885", "N4–Al2 1.975 → 1.886", "N5–Ge1 1.858 → 1.931"], "columns": "atom | place at x = 0, in Å from the defect's middle | move to x = 1, in Å | moments at x = 0 and 1, in μB | Bader charges likewise", "nearest_atoms": ["Ge1 | -0.78 0.45 1.25 | 0.04 -0.02 0.09 | 0.00 0.29 | 2.12 1.55", "Si1 | 0.78 -0.45 -1.25 | 0.07 -0.04 -0.04 | 0.00 0.03 | 3.13 3.13", "N1 | 0.78 -2.13 -1.78 | 0.01 -0.04 -0.07 | 0.00 0.01 | -2.45 -2.46", "N2 | 2.24 0.39 -1.78 | 0.04 0.01 -0.07 | 0.00 0.01 | -2.45 -2.46", "N3 | -0.68 0.39 -1.79 | 0.03 -0.02 0.00 | 0.00 0.00 | -2.46 -2.45", "N4 | 0.76 -0.44 0.56 | 0.26 -0.15 -0.15 | 0.00 0.21 | -2.21 -2.27", "N5 | -0.77 2.21 0.66 | -0.03 0.03 0.01 | 0.00 0.05 | -2.20 -2.23", "N6 | -2.30 -0.44 0.66 | -0.03 0.01 0.01 | 0.00 0.05 | -2.20 -2.23", "N7 | -0.76 0.44 3.12 | -0.09 0.05 0.18 | 0.00 0.13 | -2.20 -2.23", "Al1 | 0.79 -2.29 1.26 | 0.03 0.01 -0.03 | 0.00 0.02 | 2.48 2.48", "Al2 | 2.38 0.46 1.26 | 0.00 -0.03 -0.03 | 0.00 0.02 | 2.48 2.48"]}, "curves_in_HSE06": {"columns": "x | Q in u½Å | the cell's energy in eV above its own minimum, of Ge_Al–Si_Al(+2) | of Ge_Al–Si_Al(+1). Brackets mark a point that the curve leaves out, as one charge's electrons are changing their state there or before it, and a dash one that wasn't obtained.", "points": ["-1.01 | -2.16 | 2.640 | –", "-0.78 | -1.66 | 1.433 | –", "-0.54 | -1.15 | 0.629 | (1.719)", "-0.29 | -0.62 | 0.169 | (1.223)", "0.00 | 0.00 | 0.000 | (0.860)", "0.25 | 0.53 | 0.108 | 0.552", "0.50 | 1.07 | 0.406 | 0.265", "0.75 | 1.60 | 0.859 | 0.069", "1.00 | 2.13 | 1.441 | 0.000", "1.36 | 2.89 | 2.459 | 0.144", "1.73 | 3.70 | 3.709 | 0.591", "2.14 | 4.56 | 5.221 | 1.383", "2.59 | 5.52 | 7.027 | 2.578"]}, "host_crystal": {"primitive_cell_Å": ["3.1071 0.0000 0.0000", "-1.5536 2.6908 0.0000", "0.0000 0.0000 4.9789"], "supercell_matrix": [[-4, 0, 0], [1, -2, 2], [2, 5, 0]], "nearest_image_Å": 12.4, "means_over_directions_in_r²SCAN": {"optical_permittivity": 4.24, "static_permittivity": 8.23, "mean_longitudinal_optical_phonon_meV": 113}, "masses_of_one_band_and_valley_in_HSE06": {"electron": {"density_of_states": 0.3, "harmonic_mean": 0.3}, "hole": {"density_of_states": 1.6, "harmonic_mean": 0.64}}}, "notes_on_the_results": {"notes_with_values_in_HSE06_unless_they_name_another_method": ["Ge_Al–Si_Al(+1) is never the lowest charge (a negative U), by at least 0.34 eV: +2 and 0 are equal at 4.08 eV from the valence band's edge.", "In the search for starts this pair at +2 lay above its separated parts at every Fermi level, so there it isn't bound, and would last only while they can't move."]}, "run_times": ["HSE06 relaxation and search for lower electronic states in our DFT code, 3 runs (160 atoms): 18 to 23 s each on one H100.", "HSE06 in our DFT code: both charges' relaxations, the points of both curves, and the searches for lower electronic states (160 atoms): 108 s on one H100.", "HSE06 relaxation of the perfect supercell, and band edges in the primitive cell, in our DFT code (160 atoms): 16 s on one H200.", "HSE06 electron–phonon couplings with the band edges in our DFT code (160 atoms): 78 s on one H100.", "DD-r²SCAN in our DFT code: both charges' relaxations, the points of both curves, and the searches for lower electronic states (160 atoms): 128 s on one H100.", "DD-r²SCAN relaxation of the perfect supercell, and band edges in the primitive cell, in our DFT code (160 atoms): 17 s on one H200.", "HISS in our DFT code: both charges' relaxations, the points of both curves, and the searches for lower electronic states (160 atoms): 231 s on one H100.", "HISS relaxation of the perfect supercell, and band edges in the primitive cell, in our DFT code (160 atoms): 34 s on one H200.", "r²SCAN in our DFT code: both charges' relaxations, the points of both curves, and the searches for lower electronic states (160 atoms): 514 s on 32 vCPUs (AMD EPYC 9755).", "r²SCAN relaxation of the perfect supercell, and band edges in the primitive cell, in our DFT code (160 atoms): 12 s on one H200."]}